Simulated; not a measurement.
{"formula": "Cs2UF6", "space_group": "Immm", "property": "refractive index and optical absorption", "method": {"name": "r²SCAN+U by independent particles, moved to HSE06's gap, without excitons, local fields, phonons or spin–orbit coupling", "program": "dft", "known_error": "We have no test on magnets, and in our tests on 54 other crystals with direct gaps over 1.2 eV, it missed the refractive index measured below the gap by 3% on average."}, "notes": ["In a magnet one shift for all transitions is crude, and those within an ion's own shell, which colour many such crystals, are missing. With uranium, spin–orbit coupling could lower the edge by anything from almost nothing to about 1.2 eV, and no value from this spectrum is corrected for that. If p, d or f levels of uranium form a band edge, spin–orbit coupling mixes them, which can brighten a weak or forbidden transition, though not one that parity forbids, and can shrink the spread between polarisations. r²SCAN+U misplaces the f levels of uranium, so the transitions from or to them are unreliable.", "Spin–orbit coupling, which is left out, splits a partly filled f shell, and may change the gap and this spectrum markedly.", "The onsets share the error of HSE06's gap. We have no test on such magnets, and in our tests on four magnetic dioxides of actinides HSE06 missed the measured gap by 0.3 eV on average.", "Coordinates of k are in the reciprocal axes of the conventional cell.", "The remaining notes are on the crystal's structure and ground state.", "The ground state's moments on uranium are the spins alone, without the orbital moments that spin–orbit coupling brings. The real moments on uranium, and their order, may be quite different, or they may vanish.", "In our tests on UO₂, CeO₂ and CeF₃, the gap in r²SCAN+U was about 1 to 3 eV too narrow (against the measured gaps in Chen and Kaltsoyannis, J. Phys. Chem. C 126, 11426, 2022; Lukens et al., Chemical Science, 2023; and Itoh et al., Journal of Luminescence, 2009).", "With spin–orbit coupling a gap in r²SCAN+U is usually too narrow, so it needn't be nearer the real one than the gap without.", "r²SCAN+U can choose the wrong magnetic order, or give one to a crystal that really has none."], "caution": "Some of these results are doubtful; see the notes after them.", "structure": {"cell": {"a": 4.186, "b": 6.902, "c": 13.223}, "sites": [["Cs", "4i", 0, 0, 0.3357], ["U", "2a", 0, 0, 0], ["F", "4h", 0, 0.3221, 0.5], ["F", "8l", 0, 0.2019, 0.1299]], "relaxed_in": "r²SCAN+U (U = 1 eV on uranium)", "starting_structure": "a guess, made by putting other elements into another crystal's structure, and relaxing or resizing it with learned potentials"}, "values": {"refractive_index_at_long_wavelengths": 1.52, "electronic_permittivity": 2.31, "refractive_index_at_589_nm": 1.53, "refractive_index_at_589_nm_by_polarisation": {"along a": 1.52, "along b": 1.53, "along c": 1.54}, "birefringence_at_long_wavelengths": 0.014, "birefringence_at_589_nm": 0.014, "abbe_number": 74, "onset_of_direct_absorption_at_1_per_μm_eV": 4.71, "onset_above_band_gap_eV": 1.18, "onset_of_direct_absorption_at_10_per_μm_eV": 7.19, "direct_absorption_at_589_nm_per_μm": 0, "efficiency_of_an_ideal_solar_cell_0.5_μm_thick_by_direct_absorption_percent": 0.0}, "ground_state": {"method": "r²SCAN+U", "program": "dft", "energy_above_hull_meV_per_atom": 8, "magnetic_order": "ferromagnetic", "kind_of_order_is_decided_in_this_method": false}, "notes_on_the_results": {"notes": ["Every transition is moved up by 1.55 eV, which makes the least direct gap 3.54 eV, as in HSE06. That is also its band gap, to within 0.02 eV.", "The transition across r²SCAN+U's least direct gap, at the zone-boundary point k = (0, 0, 1), is forbidden or nearly so: its Kane energy 2|p|²/m is under 0.01 eV. No transition at that point up to 3.0 eV higher has a mean Kane energy of 1 eV.", "Direct absorption that is under 1 per μm, but can still matter in a thick piece, begins at the least direct gap of 3.54 eV.", "Some polarisation reaches 1 per μm at 4.70 eV, but from 4.81 to 6.42 eV none does, and only at 7.05 eV do they all. By axis, it is first reached at 4.70 eV along a, 7.05 eV along b and 6.65 eV along c. In between, the strongest absorption falls back to 0.00 per μm, at 5.45 eV.", "Up to 11 eV, the mean ε₂, smoothed by 0.1 eV, has peaks of 0.55 at 7.3 eV, 0.78 at 8.4 eV, 0.91 at 9.8 eV and 1.3 at 10.8 eV.", "A weaker band lies below the main absorption, and the onset at 1 per μm may be either's.", "The remaining notes are on the crystal's structure and ground state.", "The crystal lies 8 meV per atom above another structure of this formula, one built by analogy with a form of Rb₂UF₆, in space group Cmcm.", "The magnetic order is undecided, since the lowest states are too close to rank with confidence."]}, "run_times": {"this_property": ["HSE06 single point with band energies, 2 runs (9 atoms, 45 k-points, bands at 6 k-points, spin-polarised): 72 s to 3.5 min each on 16 vCPUs.", "PBEsol+U single point, 2 runs (9 atoms, 16 k-points, spin-polarised): 7 to 13 s each on 4 vCPUs (Intel Xeon).", "PBEsol+U search for the lowest filling of the orbitals (9 atoms, 16 k-points, spin-polarised, light settings): 20 s on 4 vCPUs (Intel Xeon).", "r²SCAN+U single point with independent-particle optics, 2 runs (9 atoms, 192 k-points, spin-polarised): 63 s (1 k-point for the optics, 28 empty bands) and 15 min (49 empty bands, k·p interpolation between the k-points) on 4 vCPUs (Intel Xeon).", "Together these used 2.4 vCPU-hours."]}}